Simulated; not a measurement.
{"formula": "LiBaCeS3", "space_group": "Cmcm", "property": "effective masses", "method": {"name": "r²SCAN+rVV10 without spin–orbit coupling or phonons, as the bare bands' conductivity masses, averaged over each edge's carriers at 300 K", "program": "The DFT code and BoltzTraP2 26.3.1", "known_error": "We have no test on magnets or on bands as narrow as its holes', whose masses depend strongly on the functional, and whose real carriers often hop as small polarons."}, "notes": ["A carrier's mass is the harmonic mean over directions.", "The distance to the next band is the least at one k-point, among the states within 0.1 eV of the edge.", "The moments are held in their order, which a real crystal may have lost at 300 K. Another order, even of nearly the same energy, can halve or double a heavy mass.", "Values are capped at 50 mₑ. A heavier mass is only rough, and the interpolation's noise can make it far too light.", "Coordinates of k are in the reciprocal axes of the conventional cell.", "The remaining notes are on the crystal's structure and ground state.", "r²SCAN leaves the 4f electron of trivalent Ce at the Fermi level, which can make an insulator a metal. A partly filled 4f shell has several states in r²SCAN, and a calculation can end in one that is up to 0.1 eV per atom above the lowest.", "Beside the open 4f shell of trivalent Ce, Eu or Yb, the gap in r²SCAN+rVV10 usually opens at the 4f levels, and was 4 to 8 times too narrow in our tests on five oxides.", "r²SCAN+rVV10 can choose the wrong magnetic order, or give one to a crystal that really has none."], "caution": "Some of these results are doubtful; see the notes after them.", "structure": {"cell": {"a": 4.199, "b": 13.436, "c": 10.672}, "sites": [["Li", "4c", 0, 0.4712, 0.25], ["Ba", "4c", 0, 0.7462, 0.25], ["Ce", "4a", 0, 0, 0], ["S", "4c", 0, 0.0693, 0.25], ["S", "8f", 0, 0.3663, 0.0689]], "relaxed_in": "r²SCAN+rVV10", "starting_structure": "a calculated one from the Open Quantum Materials Database"}, "values": {"electron_mass_mₑ": 0.59, "electron_masses_by_direction_mₑ": {"along a": 0.44, "along b": 0.59, "along c": 0.9}, "electron_density_of_states_mass_mₑ": 0.6, "effective_density_of_conduction_states_at_300_K_per_cm3": 1.2e+19, "conduction_bottom_at": "zone-boundary point k = (0, 1, 0)", "distance_to_the_next_conduction_band_of_its_spin_eV": 0.5, "hole_mass_mₑ": "over 50", "hole_masses_by_direction_mₑ": {"along a": 19, "along b": "over 50", "along c": "over 50"}, "hole_density_of_states_mass_mₑ": 21, "effective_density_of_valence_states_at_300_K_per_cm3": 2.4e+21, "valence_top_at": "zone-boundary point k = (0.5, 0.5, 0)", "distance_to_the_next_valence_band_of_its_spin_eV": 2.03}, "ground_state": {"method": "r²SCAN+rVV10", "program": "dft", "energy_above_hull_meV_per_atom": 0, "magnetic_order": "antiferromagnetic", "kind_of_order_is_decided_in_this_method": false}, "notes_on_the_results": {"notes": ["Holes, whose edge lies at the zone-boundary point k = (0.5, 0.5, 0): 18.9 mₑ along a, 510 along b and 10000 along c, with a harmonic mean of 55. Their density-of-states mass, with all bands and valleys, is 20.9 mₑ. At the edge's own wavevector, the next band of its spin lies 2.32 eV lower. Among the states within 0.1 eV of the edge, that vertical distance falls to about 2.03 eV.", "The gap of these bands, 0.34 eV, is well under HSE06's, 2.46, so their edges may be other states than the real ones, or have other shapes.", "The conduction band may be cerium's 4f, which r²SCAN misplaces.", "The remaining notes are on the crystal's structure and ground state.", "The magnetic order is undecided, since the lowest states are too close to rank with confidence.", "The gap depends on the order: in r²SCAN+rVV10 and on the same k-points, another state, with a net moment of 1.0 μB per formula unit, has a gap that is 0.06 eV narrower."]}, "run_times": {"this_property": ["r²SCAN+rVV10 single point with band energies, 7 runs (12 atoms, 144 k-points, spin-polarised): from 39 s (bands at 42 k-points) to 2.0 min (bands at 320 k-points) on 16 vCPUs, summing to 8.6 min.", "BoltzTraP2, band interpolation and Boltzmann transport (12 atoms, 6 bands, 329 irreducible k-points): 10 s on 4 vCPUs (AMD EPYC).", "Together these used 2.3 vCPU-hours."]}}